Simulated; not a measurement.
{"property": "binding of a point defect to a dislocation", "host": "Si", "host_structure": "diamond-cubic", "dislocation": "90° Shockley partial", "burgers_vector": "1/6⟨112⟩, 2.22 Å long", "line": "⟨110⟩", "glide_plane": "{111}", "form": "glide set, with the double-period reconstruction", "defect": "interstitial Zr", "series": ["Interstitials at the 90° Shockley partial (double period) in Si, by defect", "Interstitial Zr at the dislocations of Si, by dislocation", "Interstitial Zr at the 90° Shockley partial (double period) in diamond-cubic elements, by host"], "definition": "The defect's energy in the perfect crystal less that at its best place found at the core, each over the same cell without it, so that a positive value means attraction. The defect is defined by the atoms added and removed, and may take any shape. The main value has the Fermi level at the middle of each method's own gap, and on each side the charge that HSE06 makes stable there, among those found. The cores' own bands keep their filling.", "cell": "A periodic cell of 576 atoms, 15.4 Å long along the line, has two straight dislocations of opposite sign, joined by a ribbon of intrinsic stacking fault. Each lies 19 Å from the nearest other, and the cell was strained to cancel its mean stress, except along the line. One dislocation takes the defect.", "method": "Plane-wave PAW DFT in our DFT code, at 0 K, with no vibrations or spin–orbit coupling. Every run has a cutoff of 330 eV (the middle of its fade, and below the program's default for many elements) and Gaussian smearing of 0.01 eV. r²SCAN relaxed the structures, at its own lattice. The values in HSE06 and a dielectric-dependent r²SCAN hybrid (8.5% exact exchange, which is 1/ε∞ in r²SCAN) are single points on those. Each supercell's energy follows our DFT code's search for lower electronic states, magnetic ones included. The reference is a perfect supercell of 576 atoms with the same length along the line. Forces are under 0.02 eV/Å, at the k-point (¼, ¼, ¼). Charged cells have Kumagai and Oba's correction, with r²SCAN's static permittivity (a mean of 11.7), and the two cells are aligned by the potential at the atoms farthest from the cores. A charge counts only where our own test finds its carriers bound to the defect, and not spread through the cell or along a core. A carrier that only a hybrid's own relaxation would trap is missed.", "search": "At the core the learned potential PET-MAD made 96 relaxations, from unlike hollows and other places and from random leaps. At each charge of the main search another learned potential relaxed 76 starts. In 192 more in all, the interstitial had changed places with a near atom. DFT relaxed 17 structures: the lowest of those, and at other charges its own lowest. The perfect crystal was searched likewise, with 6 in DFT.", "known_errors": "This kind of calculation missed its small check against measurements. In Si, r²SCAN binds neutral O 44% and neutral B 90% more strongly than measured, and neutral Au 53% more weakly, though measurements average over sites. A weaker check of sites, mostly against images of nitride alloys, passed with 9 of 10: in eight cases in GaN, AlN and diamond (four from one experiment) r²SCAN puts the solute on the observed side of the core, as its size alone would, and in GaN it picks the dislocation that gathers more Al, but not the one that gathers more Mg. Binding energies in other hosts, and the charge levels, are unchecked. In 15 repeats, a cell with 1.8 times the atoms changed r²SCAN's binding by 0.025 eV (3%) on average, and by up to 0.08 eV (20%) for a charged dopant in GaAs. In 5, a longer line changed it by 0.016 eV (1%) on average. In 29 random cases, two searches from different seeds, one twice as wide and neither with exchanges of atoms, gave main values within 0.05 eV in 25. For a vacancy and an interstitial in SiC they differed by 0.6 and 0.7 eV (19 and 66%). In 6 cases the energy at some charge differed by over 0.1 eV, so the other charges and the levels are less sure. On 67 bindings in 14 semiconductors, r²SCAN in VASP differed by 0.024 eV (2%) on average, and at most by 0.18 eV (43%), for Cu in InP. That leaves out five in which VASP ended in another spin state, and those in which it gave no value. In 58 tests of r²SCAN, PBEsol and RPBE on small cells, these settings gave forces within 0.5% of those at 600 eV with the default cores.", "charge": {"at_the_core": 1, "in_the_perfect_crystal": 1}, "binding_energy_eV": {"r²SCAN": 0.96, "HSE06": 0.94, "dielectric-dependent r²SCAN hybrid": 0.93}, "agreement": "All find attraction. They span 0.03 eV, or 3% of their mean size.", "by_charge": {"+3": {"r²SCAN at the core": "not calculated", "r²SCAN in the perfect crystal": "10 Si at 2.51–2.87 Å, 1.0 μB, and metastable, as freeing carriers to a band gains 0.21 eV"}, "+2": {"r²SCAN at the core": "10 Si at 2.54–3.00 Å, 0.0 μB", "r²SCAN in the perfect crystal": "10 Si at 2.48–2.88 Å, 0.0 μB, and metastable, as freeing carriers to a band gains 0.08 eV"}, "+1": {"r²SCAN at the core": "10 Si at 2.57–2.98 Å, 1.0 μB", "r²SCAN in the perfect crystal": "10 Si at 2.52–2.81 Å, 3.0 μB", "binding_eV": {"r²SCAN": 0.96, "HSE06": 0.94}}, "0": {"r²SCAN at the core": "10 Si at 2.57–2.99 Å, 0.0 μB", "r²SCAN in the perfect crystal": "10 Si at 2.49–2.88 Å, 0.0 μB", "binding_eV": {"r²SCAN": 1.23, "HSE06": 1.23}}, "−1": {"r²SCAN at the core": "10 Si at 2.57–2.97 Å, 1.0 μB, but not stable while the clean core is neutral, so the core itself may hold these carriers", "r²SCAN in the perfect crystal": "10 Si at 2.49–2.83 Å, 1.0 μB"}, "−2": {"r²SCAN at the core": "leaves electrons in a band", "r²SCAN in the perfect crystal": "10 Si at 2.50–2.81 Å, 0.0 μB, and metastable, as freeing carriers to a band gains 0.16 eV"}}, "charge_levels": {"about": "Transitions between the charges that count, in eV above the perfect crystal's valence edge, so with no shallow, hydrogen-like ones. HSE06 has only the charges that r²SCAN makes stable, or nearly so, in or near its gap, at the core or in the crystal. The core's are given only within the window in which the clean core stays neutral, as judged by the clean array's bands and by opening a bond to trap two carriers.", "r²SCAN": {"crystal's_gap": 0.77, "in_the_perfect_crystal": {"+1/0": 0.64, "0/−1": 0.7}, "window": [0.07, 0.59], "at_the_core": {"+1/0": 0.37}, "binding_eV_with_the_Fermi_level_at_the_window's_ends": [0.96, 1.17]}, "HSE06": {"crystal's_gap": 1.15, "in_the_perfect_crystal": {"+3/+2": 0.01, "+2/+1": 0.16, "+1/0": 0.95, "0/−1": 1.07}, "window": [0.09, 0.97], "at_the_core": {"+2/+1": 0.19, "+1/0": 0.66}, "binding_eV_with_the_Fermi_level_at_the_window's_ends": [0.97, 1.23]}}, "by_place": {"about": "r²SCAN's binding at each unlike place that it relaxed, with the charge +1 there and in the perfect crystal.", "columns": ["x from the core's middle (Å)", "y", "the clean site's volume (% over the crystal's)", "nearest atoms", "binding (eV)"], "rows": [[-1.4, 1.1, 3.1, "10 Si at 2.57–2.98 Å, with 1 μB, for 3 in the crystal", 0.96], [1.6, 1.2, 2.3, "9 Si at 2.53–2.96 Å, with 1 μB, for 3 in the crystal", 0.81], [-2.2, 1.8, 4.5, "10 Si at 2.54–3.08 Å, with 1 μB, for 3 in the crystal", 0.66], [1.9, 1.1, 1.7, "10 Si at 2.43–3.01 Å, with 1 μB, for 3 in the crystal", 0.51], [1.1, 4.2, 4.4, "10 Si at 2.53–3.01 Å, with 1 μB, for 3 in the crystal", 0.44]]}, "structures_in_r²SCAN": {"about": "Of the main states. Atoms are given in Å from the guest, with z along the line, and at the core y normal to {111}. The crystal's nearest neighbours are 2.36 Å apart. An interstitial's clean site is the six nearest atoms of the clean cell. A Löwdin charge depends on its basis, and suits only a comparison of the two places.", "clean_core": {"period_ang": 7.7, "in_7.70_ang_of_line": {"rings_of_3_4_5_or_7_atoms": {"5": 4, "7": 8}, "atoms_without_their_four_usual_neighbours": {}}, "shortest_and_longest_bonds_ang": {"Si–Si": [2.31, 2.46]}, "least_and_greatest_bond_angle_deg": [94, 134]}, "at_the_core": {"ang_from_the_core's_middle": 1.8, "side": "away from the extra half-plane (stretched)", "clean_site's_Voronoi_volume_percent_over_the_crystal's": 3.1, "electron's_potential_energy_at_the_clean_site_over_the_far_atoms'_eV": -0.17, "nearest_atoms": "10 Si at 2.57–2.98 Å", "host_atoms_that_moved_over_0.3_bonds": 0, "Lowdin_charge_e": 0.31, "moment_added_to_the_cell_muB": 1.0, "guest's_Hirshfeld_moment_muB": 0.35, "charge_correction_eV": 0.07, "atoms": ["Zr 0.00 0.00 0.00", "Si 0.71 -0.63 2.39", "Si -2.51 -0.61 -0.05", "Si 0.26 2.62 0.07", "Si 2.12 -1.60 0.63", "Si 2.10 -0.65 -1.69", "Si -2.17 1.83 -0.01", "Si -1.15 -1.45 -2.18", "Si -1.57 -1.45 1.95", "Si 1.48 1.72 -1.88", "Si 1.39 1.73 2.00", "Si 0.92 -1.63 -3.43", "Si 1.52 -3.82 0.11"]}, "in_the_perfect_crystal": {"nearest_atoms": "10 Si at 2.52–2.81 Å", "host_atoms_that_moved_over_0.3_bonds": 0, "Lowdin_charge_e": 0.15, "moment_added_to_the_cell_muB": 3.0, "guest's_Hirshfeld_moment_muB": 0.88, "charge_correction_eV": 0.07, "atoms": ["Zr 0.00 0.00 0.00", "Si 1.19 -0.84 -2.06", "Si 1.19 -0.84 2.06", "Si 0.00 2.53 0.00", "Si -2.38 -0.84 0.00", "Si 1.15 1.62 -1.99", "Si 1.15 1.62 1.99", "Si -1.15 -1.63 -1.99", "Si -2.30 1.62 0.00", "Si -1.15 -1.63 1.99", "Si 2.30 -1.63 0.00"]}}, "run_times": ["r²SCAN relaxation of the host alone in the dipole's cell, with a search for lower electronic states, in our DFT code (576 atoms): 339 s on 32 vCPUs (AMD EPYC).", "a search of a defect's sites and shapes, with the learned potential PET-MAD, 2 runs (576 atoms): 297 to 348 s each on 16 vCPUs (AMD EPYC).", "r²SCAN relaxation of the defect in the dipole's cell, with a search for lower electronic states, in our DFT code, 17 runs (577 atoms): 47 to 159 s each on one H100.", "relaxations with a learned potential, and not DFT, 21 runs (577 atoms): 6 to 24 s each on one shared H100.", "HSE06 single point of the defect in the dipole's cell, with a search for lower electronic states, in our DFT code, 4 runs (577 atoms): 70 to 556 s each on one H100.", "HSE06 single point of the host alone in the dipole's cell, with a search for lower electronic states, in our DFT code (576 atoms): 44 s on one H200.", "r²SCAN relaxation of carriers that the clean core traps, in the dipole's cell, with a search for lower electronic states, in our DFT code, 2 runs (576 atoms): 328 to 339 s each on 32 vCPUs (AMD EPYC).", "dielectric-dependent r²SCAN hybrid single point of the defect in the dipole's cell, with a search for lower electronic states, in our DFT code (577 atoms): 97 s on one H100.", "dielectric-dependent r²SCAN hybrid single point of the host alone in the dipole's cell, with a search for lower electronic states, in our DFT code (576 atoms): 54 s on one H200.", "r²SCAN relaxation of the host alone in the perfect supercell, with a search for lower electronic states, in our DFT code (576 atoms): 321 s on 32 vCPUs (AMD EPYC).", "r²SCAN relaxation of the defect in the perfect supercell, with a search for lower electronic states, in our DFT code, 6 runs (577 atoms): 50 to 135 s each on one H100.", "HSE06 single point of the defect in the perfect supercell, with a search for lower electronic states, in our DFT code, 6 runs (577 atoms): 56 to 258 s each on one H100.", "HSE06 single point of the host alone in the perfect supercell, with a search for lower electronic states, in our DFT code (576 atoms): 47 s on one H100.", "dielectric-dependent r²SCAN hybrid single point of the defect in the perfect supercell, with a search for lower electronic states, in our DFT code (577 atoms): 116 s on one H100.", "dielectric-dependent r²SCAN hybrid single point of the host alone in the perfect supercell, with a search for lower electronic states, in our DFT code (576 atoms): 56 s on one H200."]}